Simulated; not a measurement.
{"formula": "La(CN2)Br", "space_group": "P2_1/m", "property": "Bader charges", "method": {"name": "r²SCAN, with Bader's analysis of the density", "program": "our DFT code", "known_error": "In our tests on over 100 crystals, our DFT code's and VASP's mean charges of an element differed by 0.01 e in the median, and by about 0.3 e at most, in perchlorates, where our DFT code's match a calculation with all the electrons."}, "notes": ["A Bader charge is not an oxidation state: in a salt it's usually smaller, and in an alloy it also counts how the atoms share the space.", "Our own script averages the atoms' charges, and gives any maximum of the density on a bond between two like atoms of a non-metal or metalloid to those atoms.", "The remaining notes are on the crystal's structure and ground state.", "The gap in r²SCAN is typically 20 to 30% too narrow, by our tests."], "values": {"mean_charges_e": {"La": 2.14, "C": 1.76, "N": -1.6, "Br": -0.7}, "mean_basin_volumes_Å3": {"La": 19.5, "C": 5.7, "N": 15.4, "Br": 29.1}}, "structure": {"cell": {"a": 5.396, "b": 4.088, "c": 7.839, "beta": 99.84}, "sites": [["La", "2e", 0.177, 0.25, 0.2246], ["C", "2e", 0.3482, 0.25, 0.8634], ["N", "2e", 0.1255, 0.25, 0.8844], ["N", "2e", 0.5678, 0.25, 0.8471], ["Br", "2e", 0.7407, 0.25, 0.4527]], "relaxed_in": "r²SCAN", "starting_structure": "a calculated one, made by putting other elements into a structure from the Materials Project or the Crystallography Open Database and relaxing it with the learned potential PET-OMat"}, "ground_state": {"method": "r²SCAN", "program": "our DFT code", "energy_above_hull_meV_per_atom": 0, "magnetic_order": "none"}, "run_times": {"this_property": ["Our DFT code, r²SCAN single point with Bader charges (10 atoms, 240 k-points): 35 s on 4 vCPUs (Intel Xeon)."]}}